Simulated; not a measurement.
{"formula": "Ag7Au3In2", "space_group": "Cmmm", "property": "Bader charges", "method": {"name": "r²SCAN, with Bader's analysis of the density", "program": "our DFT code", "known_error": "In our tests on over 100 crystals, our DFT code's and VASP's mean charges of an element differed by 0.01 e in the median, and by about 0.3 e at most, in perchlorates, where our DFT code's match a calculation with all the electrons."}, "notes": ["Sites are numbered by element in the order of the structure's list, and are given only where an element's atoms differ by 0.05 e or more.", "A Bader charge is not an oxidation state: in a salt it's usually smaller, and in an alloy it also counts how the atoms share the space.", "Our own script averages the atoms' charges, and gives any maximum of the density on a bond between two like atoms of a non-metal or metalloid to those atoms.", "Electrons between the atoms, as in an electride, count as an atom's unless the density has a maximum there.", "The values leave out spin–orbit coupling."], "structure": {"cell": {"a": 3.932, "b": 29.319, "c": 4.102}, "sites": [["Ag", "2a", 0, 0, 0], ["Ag", "4i", 0, 0.2869, 0], ["Ag", "4i", 0, 0.4258, 0], ["Ag", "4j", 0, 0.0719, 0.5], ["Au", "2c", 0.5, 0, 0.5], ["Au", "4j", 0, 0.2126, 0.5], ["In", "4j", 0, 0.3562, 0.5]], "relaxed_in": "r²SCAN", "starting_structure": "a calculated one from the Alexandria database"}, "values": {"mean_charges_e": {"Ag": 0.02, "Au": -0.43, "In": 0.56}, "charges_of_unlike_sites_e": {"Ag1": 0.12, "Ag2": 0.1, "Ag3": -0.05, "Ag4": -0.03, "Au1": -0.38, "Au2": -0.46}, "mean_basin_volumes_Å3": {"Ag": 18.5, "Au": 21.5, "In": 21.1}}, "ground_state": {"method": "r²SCAN", "program": "our DFT code", "energy_above_hull_meV_per_atom": 101, "magnetic_order": "none"}, "notes_on_the_results": {"notes": ["The remaining notes are on the crystal's structure and ground state.", "The crystal's relaxation began in space group C2/m with 12 atoms in the primitive cell, and ended within 0.03 Å of the higher symmetry of space group Cmmm."]}, "run_times": {"this_property": ["Our DFT code, r²SCAN single point with Bader charges (12 atoms, 480 k-points): 25 s on 16 vCPUs (Intel Xeon)."]}}